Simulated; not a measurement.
{"formula": "Cs2CuScCl6", "space_group": "Fm-3m", "property": "orbital make-up of the electronic states", "method": {"name": "r²SCAN+rVV10, with Löwdin's projections of the states", "program": "our DFT code", "known_error": "In our tests on 61 crystals, our DFT code and VASP agreed within 0.05 eV on a centre and 1 point on a share nine times in ten, but another choice of orbitals often changes a share by 10 to 60% of itself, and typically moves a centre by 0.1 eV, or by 0.3 for an early metal's d and 0.7 for a metal's p."}, "notes": ["Our DFT code projects the states on free atoms' orbitals, made orthogonal by Löwdin's method, and our own script averages over energy, so counts and shares are approximate.", "A shell's centre is the mean energy of the middle 80% of its filled states, over all its element's atoms, and its marks are the means around their 10% and 90% points. Its count includes its share of the bonds, so a formally empty shell has one too.", "Energies are from the valence-band top, and states are counted down to −12 eV, or −17 for Cs 5p, Sc 3d and Cl 3p. A shell may have gaps between its marks, so its centre is a mean and needn't be a level. Weight in a distant band can pull a mark far out, and the centre too.", "The shares of the highest filled and the lowest empty state are means over any states that are degenerate with them. Those within 0.3 eV can differ, since a flatter band nearby can outweigh that state.", "The rest of the states lies in shells that aren't named, such as most elements' outer s, or in no orbital, as between the atoms. Most metals' empty p shells aren't projected on, so their neighbours' counts and shares take in part of that weight.", "The empty d shell of Cs isn't projected on, so the other atoms' shares take in part of that weight.", "The d shell of Sc is wide enough to take in part of the neighbours' states, so its weight in the filled states can be too high.", "These states are calculated without spin–orbit coupling, which would split Cs 5p.", "The remaining notes are on the crystal's structure and ground state.", "r²SCAN binds monovalent Cu in halides too weakly against divalent Cu and the metal, by 0.3 to 0.5 eV for each Cu atom in our tests against measurement. So it makes the real CuCl, CuBr and CuI unstable, and halides with less Cu too stable.", "r²SCAN+rVV10 puts Cu's and Ag's filled d levels too high, so such a compound's gap is typically 1 to 2 eV too narrow, and can close."], "values": {"filled_shells": {"Cs 5p": {"electrons_per_atom": 6.0, "centre_eV": -7.9, "lower_mark_eV": -8.0, "upper_mark_eV": -7.1}, "Cu 3d": {"electrons_per_atom": 9.9, "centre_eV": -0.46, "lower_mark_eV": -1.9, "upper_mark_eV": -0.1}, "Sc 3d": {"electrons_per_atom": 1.5, "centre_eV": null, "lower_mark_eV": null, "upper_mark_eV": -1.8}, "Cl 3p": {"electrons_per_atom": 5.6, "centre_eV": -3.62, "lower_mark_eV": -5.1, "upper_mark_eV": -2.6}}, "shares_within_0.3_eV_of_the_valence_band_top_percent": {"Cu 3d": 84, "Cl 3p": 10, "Sc 3d": 3, "the rest": 3}, "shares_within_0.3_eV_of_the_conduction_band_bottom_percent": {"Sc 3d": 86, "Cl 3p": 9, "the rest": 4}, "shares_of_the_highest_filled_state_percent": {"Cu 3d": 82, "Cl 3p": 16, "the rest": 2}, "shares_of_the_lowest_empty_state_percent": {"Sc 3d": 84, "Cl 3p": 9, "Cu 3d": 2, "the rest": 5}}, "structure": {"cell": {"a": 10.089}, "sites": [["Cs", "8c", 0.25, 0.25, 0.25], ["Cu", "4a", 0, 0, 0], ["Sc", "4b", 0.5, 0.5, 0.5], ["Cl", "24e", 0.252, 0, 0]], "relaxed_in": "r²SCAN+rVV10", "starting_structure": "a calculated one from the Open Quantum Materials Database"}, "ground_state": {"method": "r²SCAN+rVV10", "program": "our DFT code", "energy_above_hull_meV_per_atom": 23, "magnetic_order": "none"}, "notes_on_the_results": {"notes": ["Part of Sc 3d lies far down, among the s bands, which pull its lower mark down to −12.9 eV, and can pull its centre too, which comes out at −4.70 eV, so neither is given as a value.", "The highest energy at which Cs 5p holds most of the states is −7.74 eV, and the next band begins 1.40 eV above that."]}, "run_times": {"this_property": ["Our DFT code, r²SCAN+rVV10 single point with density of states (10 atoms, 5×5×5 k-mesh, 10×10×10 k-mesh for the density of states): 22 s on 16 vCPUs (Intel Xeon)."]}}